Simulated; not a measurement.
{"material": "amorphous Ti₆₅P₁₈Al₁₇", "nominal_atomic_percent": {"Al": 17.0, "P": 18.0, "Ti": 65.0}, "how_its_cells_were_made": "The learned potential PET-MAD-S 1.6 cooled 6 melts of about 100 atoms (starting temperature 2000 to 2500 K) at 22 to 27 K/ps, with its pressure corrected to DFT's, to 45% of their starting temperature, and then to 300 K in a few ps. VASP, in r²SCAN at one k-point, without spin, then relaxed each glass's atoms and volume at 0 K. So fast a quench leaves more disorder than a real glass has, and the composition may really crystallise or unmix.", "cell": "Number 2 of 6. One cell's values scatter about the glass's.", "atoms_in_the_cell": {"Al": 17, "P": 19, "Ti": 66}, "structure": {"method": "A learned potential's quench, relaxed in r²SCAN by VASP.", "cubic_cell_side_angstrom": 11.762, "positions_angstrom": {"Al": [[7.45, 7.96, 7.65], [5.81, 1.86, 9.44], [7.31, 3.59, 10.94], [4.47, 10.68, 1.34], [7.66, 7.41, 1.83], [1.36, 4.25, 5.71], [5.16, 1.83, 4.91], [4.73, 4.28, 9.74], [2.58, 8.74, 1.16], [1.59, 0.33, 10.45], [3.88, 0.89, 11.32], [8.42, 10.06, 3.3], [2.31, 4.68, 10.71], [0.48, 9.53, 11.45], [6.76, 5.83, 9.59], [0.45, 5.77, 3.71], [10.88, 10.77, 3.05]], "P": [[8.41, 5.5, 3.94], [3.17, 7.84, 8.87], [11.75, 4.09, 1.74], [1.53, 0.7, 3.77], [10.78, 10.29, 7.86], [2.65, 11.05, 6.44], [8.11, 2.16, 2.49], [11.18, 7.17, 0.23], [1.33, 8.6, 4.61], [3.23, 6.22, 6.06], [0.81, 2.43, 7.48], [9.39, 2.88, 6.09], [3.99, 5.17, 2.39], [9.61, 3.75, 9.82], [11.7, 6.65, 8.65], [11.24, 1.03, 0.14], [8.62, 10.41, 10.93], [6.14, 11.23, 7.96], [5.29, 9.0, 11.26]], "Ti": [[0.98, 0.09, 7.99], [1.52, 7.25, 10.64], [6.52, 0.25, 3.23], [7.45, 8.21, 10.52], [6.17, 11.13, 10.48], [9.22, 6.04, 8.67], [11.48, 1.65, 2.46], [4.2, 4.34, 4.89], [7.13, 10.19, 5.8], [2.95, 6.97, 3.76], [8.11, 7.76, 4.88], [3.93, 3.44, 0.58], [1.45, 11.37, 1.37], [10.78, 11.25, 10.1], [2.91, 10.32, 3.8], [8.37, 10.46, 8.49], [7.87, 4.51, 1.78], [10.16, 6.07, 2.15], [0.42, 8.26, 2.33], [4.9, 11.07, 5.78], [8.59, 1.28, 10.11], [1.43, 2.59, 0.35], [9.54, 10.45, 5.73], [6.07, 5.88, 3.53], [10.26, 8.39, 9.9], [6.5, 1.46, 0.61], [10.05, 3.58, 3.56], [9.8, 3.06, 0.51], [4.92, 6.31, 7.8], [4.9, 7.67, 1.62], [2.11, 3.41, 3.1], [2.66, 1.68, 5.86], [5.7, 9.32, 3.54], [4.31, 6.78, 10.74], [11.62, 2.26, 9.77], [7.03, 9.96, 1.08], [7.19, 5.61, 6.32], [7.86, 3.59, 8.03], [0.77, 6.9, 6.26], [7.33, 3.33, 4.7], [10.16, 5.45, 5.55], [9.2, 0.98, 4.38], [7.37, 1.18, 6.7], [9.08, 0.16, 1.23], [3.79, 11.72, 8.53], [11.07, 4.27, 7.76], [10.15, 8.02, 6.98], [5.19, 3.21, 7.17], [3.08, 9.81, 10.48], [5.28, 9.08, 8.67], [11.43, 5.11, 10.74], [2.76, 2.51, 9.1], [11.61, 1.9, 5.26], [5.91, 5.47, 0.58], [2.2, 5.56, 8.23], [0.99, 8.97, 8.54], [0.41, 10.65, 5.56], [1.77, 5.88, 1.29], [10.59, 8.26, 4.25], [3.04, 8.63, 6.53], [10.16, 1.04, 7.59], [5.39, 7.66, 5.54], [9.74, 9.0, 0.99], [5.62, 3.18, 2.58], [8.87, 5.97, 11.44], [3.75, 1.23, 2.58]]}}, "density": {"method": "The volume that VASP's r²SCAN gave after the learned potential's quench.", "known_error": "Against 31 measured amorphous metals it was 3% high on average, and its root-mean-square error in a change was 9%.", "g_per_cm3": 4.29}, "resistivity": {"method": "Calculated by the Kubo–Greenwood formula, in r²SCAN without spin, by our plane-wave PAW DFT code, at 500 eV on a shifted 3×3×3 mesh. The formula's delta function is broadened to a half-width of 0.1 eV at 1/e of its height. The conductivity is averaged over the axes. The structure is VASP's relaxed one, with no thermal motion, so the temperature enters only by the Fermi function. Spin–orbit coupling, localisation beyond the cell, and a real sample's impurities, voids and surfaces are left out.", "known_error": "It narrowly missed our bar on 93 measured amorphous metals with under 40% of Mn, Fe and Co. It was about 10% low on average, and the root-mean-square error of the logarithm was 26% (32% among films), against 53% for one constant. By a split made afterwards, the 71 that are based on transition metals give 21% against 28%, with 83% of clearly different pairs in the right order, where our bar is 85%. All ten that measure over 300 µΩ cm came out at 0.4 to 0.7 of that. Only one of the 93 held nitrogen, and none was a boride or phosphide of an early transition metal.", "at_300_k_microohm_cm": 200.0, "at_other_broadenings_microohm_cm": {"0.05 eV": 218.0, "0.2 eV": 196.0, "0.4 eV": 193.0}, "notes_on_the_results": {"cautions": ["The ten checked alloys that were calculated at over 200 µΩ cm came out at 0.5 to 1.4 of their measured values, and mostly too low."]}}, "density_of_states": {"method": "Our sums over the same levels, in r²SCAN without spin, by our plane-wave PAW DFT code, each broadened by exp(−x²/s²) with s = 0.15 eV, and counting both spins.", "known_error": "It wasn't checked against measurements. A measured Sommerfeld coefficient is larger than the bare one, by the electrons' coupling to vibrations and spins.", "at_the_fermi_level_per_ev_and_atom": 0.83}, "run_times": ["r²SCAN ground state and Kubo–Greenwood sums in our DFT code (102 atoms): 203 s on 16 vCPUs (AMD EPYC)."]}